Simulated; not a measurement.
{"material": "β-Al₀.₂₅Ga₁.₇₅O₃/β-AlGaO₃ on β-Ga₂O₃(−201)", "family": "junctions of β-Ga₂O₃'s alloys", "design": {"substrate": "beta-Ga2O3", "face": "-201", "first": "beta-Al0.25Ga1.75O3", "second": "beta-AlGaO3"}, "junction": "β-Al₀.₂₅Ga₁.₇₅O₃/β-AlGaO₃ on β-Ga₂O₃(−201)", "structure": "β-gallia", "substrate": "β-Ga₂O₃", "face": "(−201)", "method": {"program": "dft", "version": "0.2.0 for most permittivities and relaxations of superlattices", "settings": "PAW at 520 eV. Each layer is relaxed in r²SCAN as a strained bulk crystal. Its band edges are those of a dielectric-dependent hybrid, which is PBE0 with its share of exact exchange set once to the inverse of the layer's electronic permittivity in r²SCAN. r²SCAN adds the shifts from a finer k-mesh and from spin–orbit coupling. The potentials at the atoms of an r²SCAN superlattice line up the two layers, whose middles are held while the interfaces relax, and the barriers are the mean of its two interfaces'."}, "check_against_measurements": {"summary": "The barrier for electrons was compared with 10 measured junctions of β-(Al,Ga)₂O₃ on β-Ga₂O₃ (Bhuiyan et al., 2020, 2021 and 2023; Wakabayashi et al., 2018), each a valence offset from photoemission plus measured gaps, with up to 52% Al, which was rounded to eighths. Its mean error was 0.07 eV in a value and 0.12 eV in a change between two junctions, but nine of the ten come from one laboratory and are uncertain by 0.15 to 0.2 eV, and four are on (100), which isn't offered here since its calculated value depends by up to 0.2 eV on where the alloy's cell is cut. The barrier for holes, on which the type of alignment rests, failed its check, and the face's effect, alloys with In or more Al, other substrates and the gaps are unchecked.", "properties": {"barrier for electrons": {"bar": "met", "least_change_taken_as_resolved": "0.2 eV"}}, "failed": {"barrier for holes": "an error in a change of 0.133 eV, against a bar of 0.06 and 0.125 for predicting no change"}}, "warnings": "An alloy is one small ordered cell, the interfaces are undoped, and the atoms don't vibrate. Whether a layer could be grown, or would relax its strain, separate or take another structure, is untested.", "definitions": "The barrier for electrons is the second layer's conduction edge less the first's, and that for holes is the first's valence edge less the second's. Of the four methods, the last is the result, and the only one that the check against measurements speaks of. The substrate only sets the lattice in the plane. Strain is positive under tension, against a lattice that in an alloy is interpolated linearly between calculated ones.", "barriers_from_the_first_layer_into_the_second_eV": {"r²SCAN": {"electrons": 0.605, "holes": -0.039}, "HSE06": {"electrons": 0.565, "holes": -0.019}, "dielectric-dependent hybrid": {"electrons": 0.661, "holes": 0.147}, "that hybrid with spin–orbit coupling": {"electrons": 0.66, "holes": 0.147}}, "calculated_alignment": "straddling (type I)", "layers": [{"material": "β-Al₀.₂₅Ga₁.₇₅O₃", "is_an_ordered_model_of_an_alloy": true, "strains_along_the_cell_vectors_in_the_plane_percent": [0.47, 0.53], "principal_strains_in_the_plane_percent": [0.47, 0.53], "strain_along_the_growth_percent": -0.39, "mean_bonds_A": {"Al–O": 1.949, "Ga–O": 1.999, "Ga–O in tetrahedra": 1.846}, "electronic_permittivity_r2scan": 3.67, "share_of_exact_exchange": 0.272, "orbitals_of_the_edges_r2scan": {"valence": {"O 2p": 0.984, "Ga 3d": 0.011}, "conduction": {"O 2s": 0.313, "O 2p": 0.026, "Al 3s": 0.04, "Ga 4s": 0.609, "Ga 4p": 0.011}}, "gap_eV": {"r²SCAN": 3.155, "HSE06": 4.294, "dielectric-dependent hybrid": 5.246, "that hybrid with spin–orbit coupling": 5.247}, "structure_before_relaxing_A": {"symbols": ["O", "O", "O", "O", "O", "O", "O", "O", "O", "O", "O", "O", "Al", "Ga", "Ga", "Ga", "Ga", "Ga", "Ga", "Ga"], "cell": [[14.736743, 0.0, 0.0], [0.0, 3.039, 0.0], [3.402257, 0.0, 4.657351]], "positions": [[3.287746, 0.0, 1.010645], [10.656118, 1.5195, 1.010645], [13.053677, 0.0, 1.024617], [5.685306, 1.5195, 1.024617], [8.211023, 0.0, 1.234198], [15.579395, 1.5195, 1.234198], [9.927978, 0.0, 3.423153], [2.559606, 1.5195, 3.423153], [5.085323, 0.0, 3.632734], [12.453695, 1.5195, 3.632734], [14.851254, 0.0, 3.646706], [7.482883, 1.5195, 3.646706], [5.030906, 0.0, 0.027944], [12.399278, 1.5195, 0.027944], [13.108094, 0.0, 4.629407], [5.739723, 1.5195, 4.629407], [14.720306, 0.0, 1.79308], [7.351934, 1.5195, 1.79308], [3.418695, 0.0, 2.864271], [10.787067, 1.5195, 2.864271]]}, "structure_after_relaxing_A": {"symbols": ["O", "O", "O", "O", "O", "O", "O", "O", "O", "O", "O", "O", "Al", "Ga", "Ga", "Ga", "Ga", "Ga", "Ga", "Ga"], "cell": [[14.736743, 0.0, 0.0], [0.0, 3.039, 0.0], [3.432962, 0.0, 4.652883]], "positions": [[3.368711, 0.0, 0.991434], [10.654506, 1.5195, 1.024085], [13.08203, 0.0, 1.016661], [5.683119, 1.5195, 0.95898], [8.193188, -0.0, 1.232656], [15.615507, 1.5195, 1.220274], [9.892253, -0.0, 3.465422], [2.59702, 1.5195, 3.422], [5.134823, 0.0, 3.61963], [12.437249, 1.5195, 3.636368], [14.863628, -0.0, 3.646356], [7.541167, 1.5195, 3.656634], [5.032664, 0.0, 0.010195], [12.402279, 1.5195, 0.020639], [13.109894, -0.0, 4.644942], [5.801501, 1.5195, 4.635885], [14.74413, 0.0, 1.785835], [7.320147, 1.5195, 1.794078], [3.464988, 0.0, 2.856293], [10.758251, 1.5195, 2.89046]]}}, {"material": "β-AlGaO₃", "is_an_ordered_model_of_an_alloy": true, "strains_along_the_cell_vectors_in_the_plane_percent": [1.9, 2.19], "principal_strains_in_the_plane_percent": [1.9, 2.19], "strain_along_the_growth_percent": -1.43, "mean_bonds_A": {"Al–O": 1.955, "Ga–O in tetrahedra": 1.854}, "electronic_permittivity_r2scan": 3.38, "share_of_exact_exchange": 0.296, "orbitals_of_the_edges_r2scan": {"valence": {"O 2p": 0.984, "Ga 3d": 0.009}, "conduction": {"O 2s": 0.307, "O 2p": 0.055, "Al 3s": 0.213, "Ga 4s": 0.422}}, "gap_eV": {"r²SCAN": 3.721, "HSE06": 4.841, "dielectric-dependent hybrid": 6.053, "that hybrid with spin–orbit coupling": 6.054}, "structure_before_relaxing_A": {"symbols": ["O", "O", "O", "O", "O", "O", "O", "O", "O", "O", "O", "O", "Al", "Al", "Al", "Al", "Ga", "Ga", "Ga", "Ga"], "cell": [[14.736743, 0.0, 0.0], [0.0, 3.039, 0.0], [3.330335, 0.0, 4.558076]], "positions": [[3.272139, 0.0, 0.989102], [10.640511, 1.5195, 0.989102], [13.037854, 0.0, 1.002777], [5.669483, 1.5195, 1.002777], [8.191964, 0.0, 1.20789], [15.560335, 1.5195, 1.20789], [9.875115, 0.0, 3.350186], [2.506743, 1.5195, 3.350186], [5.029224, 0.0, 3.555299], [12.397596, 1.5195, 3.555299], [14.794939, 0.0, 3.568973], [7.426567, 1.5195, 3.568973], [5.030475, 0.0, 0.027348], [12.398847, 1.5195, 0.027348], [13.036604, 0.0, 4.530727], [5.668232, 1.5195, 4.530727], [14.692616, 0.0, 1.754859], [7.324244, 1.5195, 1.754859], [3.374463, 0.0, 2.803217], [10.742835, 1.5195, 2.803217]]}, "structure_after_relaxing_A": {"symbols": ["O", "O", "O", "O", "O", "O", "O", "O", "O", "O", "O", "O", "Al", "Al", "Al", "Al", "Ga", "Ga", "Ga", "Ga"], "cell": [[14.736743, 0.0, 0.0], [0.0, 3.039, 0.0], [3.449676, 0.0, 4.547527]], "positions": [[3.325463, -0.0, 0.968839], [10.693835, 1.5195, 0.968839], [13.058429, -0.0, 0.946653], [5.690057, 1.5195, 0.946653], [8.270512, -0.0, 1.162664], [15.638884, 1.5195, 1.162664], [9.915907, -0.0, 3.384862], [2.547535, 1.5195, 3.384862], [5.12799, -0.0, 3.600874], [12.496362, 1.5195, 3.600874], [14.860956, -0.0, 3.578687], [7.492584, 1.5195, 3.578687], [5.008453, -0.0, 0.016292], [12.376825, 1.5195, 0.016292], [13.177966, -0.0, 4.531235], [5.809594, 1.5195, 4.531235], [14.737211, -0.0, 1.708095], [7.368839, 1.5195, 1.708095], [3.449208, -0.0, 2.839431], [10.81758, 1.5195, 2.839431]]}}], "superlattice": {"thicknesses_A": {"β-Al₀.₂₅Ga₁.₇₅O₃": 14.0, "β-AlGaO₃": 13.6}, "atoms_held": [1, 4, 7, 10, 13, 16, 19, 22, 25, 28, 31, 34, 37, 40, 43, 46, 49, 52, 55, 58, 61, 64, 67, 70, 73, 76, 79, 82, 85, 88, 91, 94, 97, 100, 103, 106, 109, 112, 115, 118], "structure_before_relaxing_A": {"symbols": ["O", "O", "O", "O", "O", "O", "O", "O", "O", "O", "O", "O", "O", "O", "O", "O", "O", "O", "O", "O", "O", "O", "O", "O", "O", "O", "O", "O", "O", "O", "O", "O", "O", "O", "O", "O", "Al", "Al", "Al", "Ga", "Ga", "Ga", "Ga", "Ga", "Ga", "Ga", "Ga", "Ga", "Ga", "Ga", "Ga", "Ga", "Ga", "Ga", "Ga", "Ga", "Ga", "Ga", "Ga", "Ga", "O", "O", "O", "O", "O", "O", "O", "O", "O", "O", "O", "O", "O", "O", "O", "O", "O", "O", "O", "O", "O", "O", "O", "O", "O", "O", "O", "O", "O", "O", "O", "O", "O", "O", "O", "O", "Al", "Al", "Al", "Al", "Al", "Al", "Al", "Al", "Al", "Al", "Al", "Al", "Ga", "Ga", "Ga", "Ga", "Ga", "Ga", "Ga", "Ga", "Ga", "Ga", "Ga", "Ga"], "cell": [[14.736743, 0.0, 0.0], [0.0, 3.039, 0.0], [5.911171, 0.0, 27.60123]], "positions": [[3.368711, 0.0, 0.991434], [6.801673, 0.0, 5.644317], [10.234635, 0.0, 10.2972], [10.654506, 1.5195, 1.024085], [14.087468, 1.5195, 5.676968], [2.783687, 1.5195, 10.329851], [13.08203, 0.0, 1.016661], [1.778249, 0.0, 5.669544], [5.211211, 0.0, 10.322427], [5.683119, 1.5195, 0.95898], [9.116081, 1.5195, 5.611863], [12.549043, 1.5195, 10.264746], [8.193188, 0.0, 1.232656], [11.62615, 0.0, 5.885539], [15.059112, 0.0, 10.538422], [0.878764, 1.5195, 1.220274], [4.311726, 1.5195, 5.873157], [7.744688, 1.5195, 10.52604], [9.892253, 0.0, 3.465422], [13.325215, 0.0, 8.118305], [16.758177, 0.0, 12.771188], [2.59702, 1.5195, 3.422], [6.029982, 1.5195, 8.074883], [9.462944, 1.5195, 12.727766], [5.134823, 0.0, 3.61963], [8.567785, 0.0, 8.272513], [12.000747, 0.0, 12.925396], [12.437249, 1.5195, 3.636368], [15.870211, 1.5195, 8.289251], [4.56643, 1.5195, 12.942134], [14.863628, 0.0, 3.646356], [3.559847, 0.0, 8.299239], [6.992809, 0.0, 12.952122], [7.541167, 1.5195, 3.656634], [10.974129, 1.5195, 8.309517], [14.407091, 1.5195, 12.9624], [5.032664, 0.0, 0.010195], [8.465626, 0.0, 4.663078], [11.898588, 0.0, 9.315961], [12.402279, 1.5195, 0.020639], [1.098498, 1.5195, 4.673522], [4.53146, 1.5195, 9.326405], [13.109894, 0.0, 4.644942], [16.542856, 0.0, 9.297825], [5.239075, 0.0, 13.950708], [5.801501, 1.5195, 4.635885], [9.234463, 1.5195, 9.288768], [12.667425, 1.5195, 13.941651], [14.74413, 0.0, 1.785835], [3.440349, 0.0, 6.438718], [6.873311, 0.0, 11.091601], [7.320147, 1.5195, 1.794078], [10.753109, 1.5195, 6.446961], [14.186071, 1.5195, 11.099844], [3.464988, 0.0, 2.856293], [6.89795, 0.0, 7.509176], [10.330912, 0.0, 12.162059], [10.758251, 1.5195, 2.89046], [14.191213, 1.5195, 7.543343], [2.887432, 1.5195, 12.196226], [13.624349, 0.0, 14.927488], [17.074025, 0.0, 19.475015], [5.786958, 0.0, 24.022542], [6.255978, 1.5195, 14.927488], [9.705654, 1.5195, 19.475015], [13.15533, 1.5195, 24.022542], [8.620572, 0.0, 14.905302], [12.070248, 0.0, 19.452829], [15.519924, 0.0, 24.000356], [15.988943, 1.5195, 14.905302], [4.701876, 1.5195, 19.452829], [8.151552, 1.5195, 24.000356], [3.832655, 0.0, 15.121313], [7.282331, 0.0, 19.66884], [10.732007, 0.0, 24.216367], [11.201027, 1.5195, 15.121313], [14.650703, 1.5195, 19.66884], [18.100379, 1.5195, 24.216367], [5.47805, 0.0, 17.343511], [8.927726, 0.0, 21.891038], [12.377402, 0.0, 26.438565], [12.846421, 1.5195, 17.343511], [16.296097, 1.5195, 21.891038], [19.745773, 1.5195, 26.438565], [15.426876, 0.0, 17.559523], [18.876552, 0.0, 22.10705], [7.589485, 0.0, 26.654577], [8.058505, 1.5195, 17.559523], [11.508181, 1.5195, 22.10705], [14.957857, 1.5195, 26.654577], [10.423099, 0.0, 17.537336], [13.872775, 0.0, 22.084863], [17.322451, 0.0, 26.63239], [17.79147, 1.5195, 17.537336], [6.504403, 1.5195, 22.084863], [9.954079, 1.5195, 26.63239], [15.307339, 0.0, 13.974941], [4.020272, 0.0, 18.522468], [7.469948, 0.0, 23.069995], [7.938968, 1.5195, 13.974941], [11.388644, 1.5195, 18.522468], [14.83832, 1.5195, 23.069995], [8.740109, 0.0, 18.489884], [12.189785, 0.0, 23.037411], [15.639461, 0.0, 27.584938], [16.10848, 1.5195, 18.489884], [19.558156, 1.5195, 23.037411], [8.271089, 1.5195, 27.584938], [10.299354, 0.0, 15.666744], [13.74903, 0.0, 20.214271], [17.198706, 0.0, 24.761798], [17.667725, 1.5195, 15.666744], [6.380658, 1.5195, 20.214271], [9.830334, 1.5195, 24.761798], [13.748094, 0.0, 16.79808], [17.19777, 0.0, 21.345607], [5.910703, 0.0, 25.893134], [6.379723, 1.5195, 16.79808], [9.829399, 1.5195, 21.345607], [13.279075, 1.5195, 25.893134]]}, "structure_after_relaxing_A": {"symbols": ["O", "O", "O", "O", "O", "O", "O", "O", "O", "O", "O", "O", "O", "O", "O", "O", "O", "O", "O", "O", "O", "O", "O", "O", "O", "O", "O", "O", "O", "O", "O", "O", "O", "O", "O", "O", "Al", "Al", "Al", "Ga", "Ga", "Ga", "Ga", "Ga", "Ga", "Ga", "Ga", "Ga", "Ga", "Ga", "Ga", "Ga", "Ga", "Ga", "Ga", "Ga", "Ga", "Ga", "Ga", "Ga", "O", "O", "O", "O", "O", "O", "O", "O", "O", "O", "O", "O", "O", "O", "O", "O", "O", "O", "O", "O", "O", "O", "O", "O", "O", "O", "O", "O", "O", "O", "O", "O", "O", "O", "O", "O", "Al", "Al", "Al", "Al", "Al", "Al", "Al", "Al", "Al", "Al", "Al", "Al", "Ga", "Ga", "Ga", "Ga", "Ga", "Ga", "Ga", "Ga", "Ga", "Ga", "Ga", "Ga"], "cell": [[14.736743, 0.0, 0.0], [0.0, 3.039, 0.0], [5.911171, 0.0, 27.60123]], "positions": [[3.33439, 0.0, 0.988742], [6.801673, 0.0, 5.644317], [10.227281, 0.0, 10.304322], [10.614826, 1.5195, 1.026629], [14.087468, 1.5195, 5.676968], [2.785324, 1.5195, 10.324918], [13.085183, 0.0, 1.040956], [1.778249, 0.0, 5.669544], [5.209857, 0.0, 10.322161], [5.68865, 1.5195, 0.980481], [9.116081, 1.5195, 5.611863], [12.546102, 1.5195, 10.258831], [8.239822, 0.0, 1.210033], [11.62615, 0.0, 5.885539], [15.060357, 0.0, 10.534114], [0.930442, 1.5195, 1.20198], [4.311726, 1.5195, 5.873157], [7.740823, 1.5195, 10.513847], [9.891075, 0.0, 3.470264], [13.325215, 0.0, 8.118305], [16.767227, 0.0, 12.758937], [2.599148, 1.5195, 3.427862], [6.029982, 1.5195, 8.074883], [9.408741, 1.5195, 12.739767], [5.130398, 0.0, 3.619626], [8.567785, 0.0, 8.272513], [11.97366, 0.0, 12.910657], [12.432293, 1.5195, 3.637817], [15.870211, 1.5195, 8.289251], [4.59417, 1.5195, 12.915127], [14.867791, 0.0, 3.635198], [3.559847, 0.0, 8.299239], [7.041435, 0.0, 12.940828], [7.543763, 1.5195, 3.646572], [10.974129, 1.5195, 8.309517], [14.396476, 1.5195, 12.94473], [5.018188, 0.0, 0.041727], [8.465626, 0.0, 4.663078], [11.895225, 0.0, 9.315703], [12.379942, 1.5195, 0.054563], [1.098498, 1.5195, 4.673522], [4.532095, 1.5195, 9.322249], [13.110053, 0.0, 4.638357], [16.542856, 0.0, 9.297825], [5.281133, 0.0, 13.914587], [5.800078, 1.5195, 4.629214], [9.234463, 1.5195, 9.288768], [12.653108, 1.5195, 13.921645], [14.778357, 0.0, 1.767456], [3.440349, 0.0, 6.438718], [6.875213, 0.0, 11.082787], [7.355721, 1.5195, 1.777681], [10.753109, 1.5195, 6.446961], [14.183348, 1.5195, 11.083024], [3.460536, 0.0, 2.856222], [6.89795, 0.0, 7.509176], [10.289342, 0.0, 12.172422], [10.753501, 1.5195, 2.893205], [14.191213, 1.5195, 7.543343], [2.901439, 1.5195, 12.187115], [13.661406, 0.0, 14.930658], [17.074025, 0.0, 19.475015], [5.793639, 0.0, 24.016496], [6.298771, 1.5195, 14.923217], [9.705654, 1.5195, 19.475015], [13.153366, 1.5195, 24.026811], [8.625923, 0.0, 14.874771], [12.070248, 0.0, 19.452829], [15.52032, 0.0, 24.001284], [15.984091, 1.5195, 14.88275], [4.701876, 1.5195, 19.452829], [8.153817, 1.5195, 24.006463], [3.785038, 0.0, 15.142809], [7.282331, 0.0, 19.66884], [10.730126, 0.0, 24.219667], [11.152944, 1.5195, 15.139516], [14.650703, 1.5195, 19.66884], [18.102791, 1.5195, 24.228108], [5.479522, 0.0, 17.337455], [8.927726, 0.0, 21.891038], [12.365658, 0.0, 26.449203], [12.845948, 1.5195, 17.338622], [16.296097, 1.5195, 21.891038], [19.802435, 1.5195, 26.427411], [15.431768, 0.0, 17.560315], [18.876552, 0.0, 22.10705], [7.615255, 0.0, 26.672967], [8.063457, 1.5195, 17.557158], [11.508181, 1.5195, 22.10705], [14.924641, 1.5195, 26.684425], [10.420559, 0.0, 17.547288], [13.872775, 0.0, 22.084863], [17.270765, 0.0, 26.643461], [17.788862, 1.5195, 17.547291], [6.504403, 1.5195, 22.084863], [9.964634, 1.5195, 26.649597], [15.32198, 0.0, 13.943001], [4.020272, 0.0, 18.522468], [7.472977, 0.0, 23.069553], [7.964457, 1.5195, 13.939836], [11.388644, 1.5195, 18.522468], [14.838321, 1.5195, 23.074175], [8.740765, 0.0, 18.496084], [12.189785, 0.0, 23.037411], [15.594677, 0.0, 27.620761], [16.110319, 1.5195, 18.497023], [19.558156, 1.5195, 23.037411], [8.287961, 1.5195, 27.605504], [10.268798, 0.0, 15.683946], [13.74903, 0.0, 20.214271], [17.195849, 0.0, 24.771736], [17.632352, 1.5195, 15.682512], [6.380658, 1.5195, 20.214271], [9.833134, 1.5195, 24.778107], [13.753476, 0.0, 16.798494], [17.19777, 0.0, 21.345607], [5.953836, 0.0, 25.88332], [6.384432, 1.5195, 16.793273], [9.829399, 1.5195, 21.345607], [13.262466, 1.5195, 25.901703]]}}, "run_times": ["r²SCAN relaxation of a strained layer in the DFT code, 2 runs (20 atoms): 27 to 32 s each on 16 vCPUs (AMD EPYC).", "r²SCAN bands and permittivity of a strained layer in the DFT code, 2 runs (20 atoms): 119 to 239 s each on 16 vCPUs (AMD EPYC).", "r²SCAN, HSE06, dielectric-dependent hybrid and spin–orbit levels of a strained layer in the DFT code, 2 runs (20 atoms): 31 to 39 s each on 16 vCPUs (AMD EPYC).", "r²SCAN relaxation of the superlattice (120 atoms): 47 s on 16 vCPUs (AMD EPYC)."]}